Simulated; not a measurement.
{"formula": "MgPd6Zn5", "space_group": "Cmmm", "property": "orbital make-up of the electronic states", "method": {"name": "r²SCAN, with Löwdin's projections of the states", "program": "our DFT code", "known_error": "In our tests on 61 crystals, our DFT code and VASP agreed within 0.05 eV on a centre and 1 point on a share nine times in ten, but another choice of orbitals often changes a share by 10 to 60% of itself, and typically moves a centre by 0.1 eV, or by 0.3 for an early metal's d and 0.7 for a metal's p."}, "notes": ["Our DFT code projects the states on free atoms' orbitals, made orthogonal by Löwdin's method, and our own script averages over energy, so counts and shares are approximate.", "A shell's centre is the mean energy of the middle 80% of its filled states, over all its element's atoms, and its marks are the means around their 10% and 90% points. Its count includes its share of the bonds, so a formally empty shell has one too.", "In our tests against measurement (in arXiv:1505.05245 and arXiv:2007.11150), r²SCAN put the d states of Zn and Cd 1.6 to 3.2 eV too high.", "Energies are from the Fermi level, and states are counted down to −12 eV, or −17 for Zn 3d. A shell may have gaps between its marks, so its centre is a mean and needn't be a level. Weight in a distant band can pull a mark far out, and the centre too.", "Densities of states are of both spins, and are converged to about 5%, except beside narrow peaks and in dips. Those at the Fermi level are averaged over about 0.1 eV, so beside a steep edge they take in its tail."], "caution": "Some of these results are doubtful; see the notes after them.", "structure": {"cell": {"a": 4.107, "b": 12.331, "c": 6.708}, "sites": [["Mg", "2a", 0, 0, 0], ["Pd", "4l", 0, 0.5, 0.256], ["Pd", "8n", 0, 0.1683, 0.2539], ["Zn", "2d", 0, 0, 0.5], ["Zn", "4i", 0, 0.3327, 0], ["Zn", "4j", 0, 0.3341, 0.5]], "relaxed_in": "r²SCAN", "starting_structure": "a calculated one from the Alexandria database"}, "values": {"filled_shells": {"Pd 4d": {"electrons_per_atom": 9.6, "centre_eV": -3.37, "lower_mark_eV": -5.4, "upper_mark_eV": -2.0}, "Zn 3d": {"electrons_per_atom": 10.0, "centre_eV": -7.51, "lower_mark_eV": -7.8, "upper_mark_eV": -6.7}}, "states_at_the_fermi_level_per_eV_per_atom": 0.21, "mean_states_per_eV_per_atom_in_ranges_from_the_fermi_level": {"−1.5 to 0 eV": 0.25, "−0.3 to 0 eV": 0.2, "0 to 0.3 eV": 0.24, "0 to 1.5 eV": 0.3}, "shares_at_the_fermi_level_percent": {"Pd 4d": 24, "Zn 3d": 1, "the rest": 75}, "states_at_the_fermi_level_per_eV_per_atom_of_its_element": {"Pd 4d": 0.099, "Zn 3d": 0.006}}, "ground_state": {"method": "r²SCAN", "program": "our DFT code", "energy_above_hull_meV_per_atom": 1, "magnetic_order": "none"}, "notes_on_the_results": {"notes": ["Within 1.5 eV of the Fermi level the density of states, per eV and atom and averaged over about 0.1 eV, is highest (0.39) at +0.45 eV. Within 1.5 eV of the Fermi level it is lowest (0.20) at −0.35 eV.", "The rest of the states lies in shells that aren't named, such as most elements' outer s, or in no orbital, as between the atoms. At the Fermi level it is so large that the named shells are a poor description. Most metals' empty p shells aren't projected on, so their neighbours' counts and shares take in part of that weight."]}, "run_times": {"this_property": ["Our DFT code, r²SCAN single point with density of states (12 atoms, 486 k-points, 2,890-point k-mesh for the density of states): 44 s on 16 vCPUs (AMD EPYC)."]}}